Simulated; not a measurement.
{"formula": "CsC3ON3", "space_group": "P2_1/c", "property": "refractive index and optical absorption", "method": {"name": "r²SCAN by independent particles, moved to HSE06's gap, without excitons, local fields, phonons or spin–orbit coupling", "program": "dft", "known_error": "In our tests on 54 crystals with direct gaps over 1.2 eV, it missed the refractive index measured below the gap by 3% on average, while Abbe numbers were about a quarter too high, and absorption near the edge was often only half the measured."}, "notes": ["Local fields, which are strong in a molecule or a molecular ion, would lower the index most along its bonds, and can halve the birefringence, though they hardly changed a carbonate's.", "The onsets share the error of HSE06's gap. In our tests on 150 semiconductors to which it gave 1 to 4 eV, HSE06 missed the measured gap by 0.3 eV on average, and was up to about 1 eV too narrow in ionic ones.", "Coordinates of k are in the reciprocal axes of the conventional cell.", "The remaining notes are on the crystal's structure and ground state.", "The gap in r²SCAN is typically 20 to 30% too narrow, by our tests."], "values": {"refractive_index_at_long_wavelengths": 1.71, "electronic_permittivity": 2.92, "refractive_index_at_589_nm": 1.75, "refractive_index_at_589_nm_by_polarisation": {"along b": 1.51, "at 40° from a": 1.76, "at 35° from c": 1.95}, "birefringence_at_long_wavelengths": 0.389, "birefringence_at_589_nm": 0.436, "abbe_number": 21, "onset_of_direct_absorption_at_1_per_μm_eV": 3.85, "onset_above_band_gap_eV": 0.09, "onset_of_direct_absorption_at_10_per_μm_eV": 3.9, "direct_absorption_at_589_nm_per_μm": 0, "efficiency_of_an_ideal_solar_cell_0.5_μm_thick_by_direct_absorption_percent": 0.2}, "structure": {"cell": {"a": 7.933, "b": 12.734, "c": 5.672, "beta": 94.73}, "sites": [["Cs", "4e", 0.21, 0.1092, 0.3691], ["C", "4e", 0.1449, 0.6457, 0.5937], ["C", "4e", 0.285, 0.6312, 0.461], ["C", "4e", 0.4505, 0.6527, 0.5579], ["O", "4e", 0.3777, 0.5845, 0.1157], ["N", "4e", 0.0259, 0.6557, 0.6978], ["N", "4e", 0.2531, 0.5952, 0.236], ["N", "4e", 0.4087, 0.1668, 0.8781]], "relaxed_in": "r²SCAN", "starting_structure": "a measured one from the Crystallography Open Database"}, "ground_state": {"method": "r²SCAN", "program": "dft", "energy_above_hull_meV_per_atom": 528, "magnetic_order": "none"}, "notes_on_the_results": {"notes": ["Every transition is moved up by 1.42 eV, which makes the least direct gap 3.85 eV, as in HSE06. The band gap in HSE06 is 3.76 eV, and without phonons nothing is absorbed between the two.", "The transition across r²SCAN's least direct gap, at a point near k = (0.19, 0.06, 0.11), is weak: its Kane energy 2|p|²/m is 0.02 eV, as a mean over polarisations. Several states lie at each end, and the Kane energy is summed over those at one end. The first transition at that point whose mean Kane energy is 1 eV or more lies 0.94 eV higher. But absorption is strong just above that gap, so the transition across the least direct gap doesn't describe the edge.", "The polarisations' onsets lie close together: their spread, from where one reaches 1 per μm to where all do, is 0.03 eV.", "Up to 11 eV, the mean ε₂, smoothed, has 6 peaks, of which the lowest in energy and the most prominent are 8.2 at 4.8 eV, 6.1 at 7.3 eV, 4.0 at 8.8 eV and 2.5 at 10.4 eV."]}, "run_times": {"this_property": ["HSE06 single point with band energies (32 atoms, 16 k-points, bands at 6 k-points): 31 s on 32 vCPUs (AMD EPYC).", "r²SCAN single point with independent-particle optics, 2 runs (32 atoms, 36 k-points): 20 s (1 k-point for the optics, 49 empty bands) and 3.2 min (113 empty bands) on 16 vCPUs (AMD EPYC).", "Together these used 74 vCPU-minutes."]}}